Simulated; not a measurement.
{"formula": "Y3NiPt2Zn3", "space_group": "P-62m", "property": "phonon-limited electrical resistivity", "method": {"name": "Harmonic phonons and their coupling to the electrons by linear response in r²SCAN, without spin–orbit coupling, and then the Boltzmann equation, whose result our own script scales to the converged plasma energy", "program": "dft", "known_error": "In our tests it gave 0.35 to 1.6 times the measured resistivities of 37 compounds, and typically 0.85 times."}, "notes": ["Ni and Pt are ordered here on sites with like surroundings, over which a real sample may mix them at random. The resistivity is the ordered model's. Scattering by disorder is left out, and can far outweigh the phonons', so the disordered alloy's may be many times higher.", "The mesh of phonons stands for a supercell 12 Å wide. The electrons' smearing of 0.4 eV, with which the phonons were calculated, can hide a weak charge-density wave. For the sums over the Fermi surface, the phonons and their coupling were interpolated onto a much denser mesh.", "The resistivity that is given without an axis is the inverse of the conductivity's mean over directions, the mean free path is a mean too, and the plasma energy a root mean square.", "Spin fluctuations are left out, and if they are strong here they would add to the resistivity. Spin–orbit coupling is left out, which may matter with Pt.", "In our tests on 20 superconductors, λ in r²SCAN was typically 1.5 times the value inferred from experiment."], "caution": "Some of these results are doubtful; see the notes after them.", "structure": {"cell": {"a": 7.157, "c": 3.826}, "sites": [["Y", "3f", 0.4032, 0, 0], ["Ni", "1a", 0, 0, 0], ["Pt", "2d", "1/3", "2/3", 0.5], ["Zn", "3g", 0.7684, 0, 0.5]], "relaxed_in": "r²SCAN", "starting_structure": "a guess, made by putting other elements into another crystal's structure, and relaxing or resizing it with learned potentials"}, "values": {"resistivity_300K_microohm_cm": 45, "resistivity_by_axis_300K_microohm_cm": {"a": 68, "c": 27}, "resistivity_rise_300K_percent_per_K": 0.35, "resistivity_77K_microohm_cm": 8.7, "resistivity_of_8nm_wire_along_best_of_three_axes_300K_microohm_cm": 31, "current_weighted_mean_free_path_300K_nm": 3.9, "drude_lifetime_300K_fs": 6.7, "electronic_thermal_conductivity_by_wiedemann_franz_300K_W_per_m_K": 16, "plasma_energy_eV": 4.0, "plasma_energy_by_axis_eV": {"a": 3.2, "c": 5.2}, "root_mean_square_fermi_speed_1e6_m_per_s": 0.4, "states_of_both_spins_at_fermi_level_per_eV_per_atom": 0.73, "electron_phonon_coupling_lambda": 0.6, "transport_electron_phonon_coupling": 0.61, "phonon_energy_below_which_half_of_the_transport_coupling_lies_meV": 12, "phonon_energy_below_which_half_of_the_resistivity_at_77K_lies_meV": 11}, "ground_state": {"method": "r²SCAN", "program": "dft", "energy_above_hull_meV_per_atom": 0, "magnetic_order": "none"}, "notes_on_the_results": {"notes": ["In μΩ cm, the resistivity is 1207 times the transport coupling, λ_tr, over the square of the plasma energy in eV, times 0.98 for how fully 300 K excites the phonons, and times 1.02 for the rest: the current favours the states that scatter least, and the bands change within kT of the Fermi level. The rise with temperature and the value at 77 K are by Ziman's formula, which at 77 K lay 10 to 80% above the full Boltzmann equation in our tests.", "The wire is a square one along c, the best of three directions at right angles, whose walls scatter every electron diffusely. Wires in other directions may differ: in our two tests on cubic metals, they gave up to 7% more in NiAl, and about twice as much in ReO₃.", "The mean free path isn't scaled to the converged plasma energy, and its convergence with the mesh for the Fermi surface wasn't checked. With an eighth of the points on the mesh for the Fermi surface, the resistivity comes out within 1%, and the wire's differs by under 1%. The full mesh's density of states is within 3% of the converged one. The phonons' own mesh wasn't refined. At q = (0, 0, 0.5) and q = (0.5, 0, 0.5) in the reciprocal axes of the cell that is given, where a distortion would double the primitive cell, the phonons are merely interpolated, so an instability there could be missed."]}, "run_times": {"this_property": ["r²SCAN single point, 2 runs (9 atoms): 17 s (96 k-points) and 33 s (637 k-points) on 4 vCPUs (Intel Xeon).", "r²SCAN relaxation (9 atoms, 270 k-points, 5 steps): 39 s on 4 vCPUs (Intel Xeon).", "r²SCAN DFPT electron–phonon coupling with its ground state, Boltzmann resistivity and Eliashberg equations (9 atoms, 324 k-points, 12-point q-mesh, 6,144-point fine k- and q-mesh): 12 min on 60 vCPUs (Intel Xeon).", "Together these used 12 vCPU-hours."]}}